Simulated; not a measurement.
{"formula": "VPt", "space_group": "P4/mmm", "property": "magnetic ground state among collinear orders", "method": {"name": "r²SCAN", "program": "dft", "known_error": "On metals of V to Ni other than oxides and halides in our tests, it told rightly whether a magnet has a net moment or is an antiferromagnet in 82 of 96, made strong magnets' net moments 14% too large on average, and gave moments to 13 of 22 that have no magnetic order."}, "notes": ["The moments are spins alone, and a site's is that within a sphere whose radius is about 0.4 of its atom's shortest bond.", "The values with spin–orbit coupling rest on a further run, with no atom moved and the spins started along c. All the others leave it out.", "A real form can lie above another if it is made at high pressure or temperature. DFT can also misrank two forms, as r²SCAN puts rutile above anatase, and hcp Co above bcc.", "r²SCAN can give a metal moments that are too large, or that the real one lacks, and can choose the wrong order."], "caution": "Some of these results are doubtful; see the notes after them.", "structure": {"cell": {"a": 2.706, "c": 3.878}, "sites": [["V", "1a", 0, 0, 0], ["Pt", "1d", 0.5, 0.5, 0.5]], "relaxed_in": "r²SCAN", "starting_structure": "a measured one from the Crystallography Open Database"}, "values": {"magnetic_order": "antiferromagnetic", "kind_of_order_is_decided_in_this_method": true, "net_moment_μB_per_formula_unit": 0.0, "site_moments_μB": {"V": [1.1, -1.1]}, "with_spin_orbit": {"sizes_of_spin_moments_μB": {"V": 1.07}}, "without_it_on_the_same_k_points": {"sizes_of_spin_moments_μB": {"V": 1.1}}, "list_of_orders": [{"order": "the ground state's order (spins opposed in all of the V–V pairs at 2.68 Å and none at 3.88 Å)", "energy_meV_per_magnetic_atom": -35}, {"order": "spins opposed in all of the V–V pairs at 2.68 Å and all at 3.88 Å (0.7 μB on V)", "energy_meV_per_magnetic_atom": -23}, {"order": "spins opposed in half of the V–V pairs at 2.68 Å and all at 3.88 Å", "energy_meV_per_magnetic_atom": -9.8}, {"order": "spins opposed in half of the V–V pairs at 2.68 Å and none at 3.88 Å (0.7 μB on V)", "energy_meV_per_magnetic_atom": -4.6}, {"order": "no moments", "energy_meV_per_magnetic_atom": 0}]}, "ground_state": {"method": "r²SCAN", "program": "dft", "energy_above_hull_meV_per_atom": 41}, "notes_on_the_results": {"notes": ["By their coarse meshes of k-points, the list's energies can be several meV off.", "The crystal lies 41 meV per atom above another structure of this formula, one from the Materials Project in space group Pmma.", "Spins are opposed in all of the V–V pairs at 2.71 Å and in none at 3.83 Å. The spins form alternating (110) layers, 1.9 Å apart.", "This is the lowest state found from seven collinear starts. The list's distances and energies, per V, are from rougher runs with fewer k-points, on the structure relaxed from parallel spins. With the two compared states relaxed and with the full k-points, this state lies 43 meV per V below the state without moments."]}}